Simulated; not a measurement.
{"formula": "La6CoRu2", "space_group": "P2_1/c", "property": "plasma frequency and Fermi velocity", "method": {"name": "r²SCAN", "program": "The DFT code and BoltzTraP2 26.3.1", "known_error": "In our tests on 28 metals, its plasma frequencies missed the measured ones by 13% in the median and were mostly too high, most of all in the magnets Fe and FeSn, at 1.7 and 2.6 times the measured."}, "notes": ["BoltzTraP2 interpolated the bands from 2232 irreducible k-points. The sums over the Fermi surface are at 300 K, without spin–orbit coupling. The plasma frequency is Drude's, unscreened. All electrons are taken to have one mean free path λ, which isn't calculated. Correlations that make electrons heavier are left out.", "The remaining notes are on the crystal's structure and ground state.", "r²SCAN puts the magnetic metals Cr, Fe and Co too low in energy beside many of their compounds, so one that has been made can seem unstable, most of all where that element is among its competing phases."], "caution": "The crystal's structure or ground state is in some doubt; see the notes after the results.", "values": {"plasma_frequency_eV": 1.97, "rms_fermi_velocity_1e5_m_per_s": 2.32, "resistivity_times_mean_free_path_1e-16_ohm_m2": 32.0, "lowest_plasma_frequency_eV": 1.76, "highest_plasma_frequency_eV": 2.14, "resistivity_times_mean_free_path_along_best_axis_1e-16_ohm_m2": 28.0, "resistivity_times_mean_free_path_along_worst_axis_1e-16_ohm_m2": 37.8}, "structure": {"cell": {"a": 6.843, "b": 7.462, "c": 12.371, "beta": 123.16}, "sites": [["La", "4e", 0.0761, 0.0711, 0.2525], ["La", "4e", 0.2434, 0.679, 0.0743], ["La", "4e", 0.3892, 0.1632, 0.0749], ["Co", "2a", 0, 0, 0], ["Ru", "4e", 0.2371, 0.0853, 0.7258]], "relaxed_in": "r²SCAN", "starting_structure": "a calculated one from the Alexandria database"}, "ground_state": {"method": "r²SCAN", "program": "dft", "energy_above_hull_meV_per_atom": 78, "magnetic_order": "none"}, "notes_on_the_results": {"notes": ["The plasma frequency is 2.14 eV along b, 1.98 at 10° from the normal to the bc plane and 1.76 at 10° from c, with a root mean square of 1.97. On their own k-mesh, these sums have 0.81 states per eV and atom at the Fermi level.", "The resistivity times λ is 28.0 × 10⁻¹⁶ Ω m² along b, 31.7 at 3° from the normal to the bc plane and 37.8 at 3° from c, with a harmonic mean of 32.0.", "The remaining notes are on the crystal's structure and ground state.", "The crystal's relaxation moved far from the starting structure."]}, "run_times": {"this_property": ["r²SCAN single point with band energies, 11 runs (18 atoms, 90 k-points): from 51 s (bands at 48 k-points) to 4.4 min (bands at 744 k-points) on 16 vCPUs (Intel Xeon), summing to 28 min.", "BoltzTraP2, band interpolation and Boltzmann transport, 5 runs (18 atoms): from 2 s (11 bands, 48 irreducible k-points) to 21 s (12 bands, 2,232 irreducible k-points) on 4 vCPUs (AMD EPYC), summing to 34 s.", "Together these used 7.5 vCPU-hours."]}}